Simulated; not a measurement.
{"subject": "A step of wet etching: the Si–Si bond of SiH₂–Si on an edge of a ten-atom cage cut from silicon and capped with H, as on a (100) face, attacked in water by HF with H₃O⁺, with 3 further water molecules", "context": "The cluster is a free molecule that stands for one site of silicon, with no lattice to hold it. The etchant is met in acidified HF. Clusters and etchants are crossed systematically, so this needn't be a workable etch, and one step's rate isn't a film's etch rate.", "cluster_smiles": "[SiH2]1[SiH]2[SiH2][SiH]3[SiH2][SiH]1[SiH2][SiH:2]([SiH2]2)[SiH2:1]3", "etchant_smiles": "[FH:3].[OH3+]", "numbered_atoms": "1 is the centre, 2 leaves it, and 3 or an atom like it attacks. Protons on N, O, S and halogens are free to move, so the names are of the starting forms.", "total_charge": 1, "method": {"search": "A learned potential (OrbMol-v2), with a correction for the solvent that we fitted to DFT, searched at random for the complexes, intermediates and saddles, with protons passing directly or by way of the other molecules. It kept only paths on which the named etchant breaks the named bond, though a water may bind the centre too, and which leave the cluster's other bonds whole. So an attack by another of the molecules, on another bond or on a capping group may be faster. Most of that search ran on a quicker network that we taught to copy the potential, which then refined the lowest. All structures are closed shells, so no path by way of radicals, or of the solid's own electrons and holes, was searched.", "structures_and_vibrations": "B3LYP-D4 in PySCF, in a C-PCM continuum of water with SMD's radii (but at least 2 Å for metals), then converged the lowest candidates, followed each saddle downhill to both its ends by relaxations in short steps, and gave the vibrations, by differences of its forces. Its basis is def2-SVP on H to F, and def2-TZVP on heavier atoms without the main groups' f functions, with diffuse functions on N, chalcogens and halogens. Every structure, vibration and energy here is from DFT or beyond. ", "energies": "Final energies are single points by PySCF, in the def2-TZVPD basis with density fitting, in SMD's continuum of water at 25 °C, with SMD18's radii for Br and I and at least 2 Å for each metal. Elements past Kr have def2's scalar-relativistic core potentials, and there is no other relativity, no spin–orbit coupling and no counterpoise correction. The second continuum is C-PCM, with 1.2 times the van der Waals radii (1.32 Å for H, and at least 2.4 Å for metals) and no surface tensions. The values in a vacuum are on the same structures. There most ions with two or more negative charges don't bind their last electrons, which only the basis holds in. CCSD(T) is a composite estimate of its basis limit in a vacuum, with ωB97M-V's solvation energy added: Hartree–Fock in quadruple zeta, MP2's correlation extrapolated from triple and quadruple zeta (both by PySCF), and Psi4's DLPNO-CCSD(T) less its local MP2 in triple zeta, with its normal cut-offs, but for a tight one on pairs and looser ones on triples. The bases are jun-cc-pV(n+d)Z for H, B to F and Al to Cl, cc-pwCVnZ for the d block, and aug-cc-pwCVnZ less its highest diffuse shell for the heavier p block, with core potentials from Cu on. The d block's outer cores and the heavier p block's d shells are correlated, and other cores are frozen. On 14 small reactions of ours, the local approximation was 0.014 eV (0.6% of their mean size) from canonical CCSD(T) on average, and at most 0.04 eV (3%), and bound every complex a little too weakly. ωB97M-V was repeated in def2-QZVPPD, as a check of the basis. Psi4 repeated ωB97M-V as a second code, with PCMSolver's IEF-PCM on the same spheres, in the median of five tilings. It began from PySCF's orbitals in a small basis, and took from PySCF SMD's surface tensions and any core potentials' integrals.", "charges_and_bond_orders": "Charges, Wiberg's bond orders (both in intrinsic atomic orbitals) and frontier levels are ωB97M-V's in SMD. Atoms are numbered by their lines in that point's own structure, and angles are in degrees.", "free_energies": "A free energy adds to each method's energy the zero-point and thermal terms of a rigid rotor and harmonic oscillator, with Grimme's free-rotor entropy for soft modes, at 1 mol/L. Each state is the lowest arrangement that was found for it, with no symmetry number or entropy of conformers, so values are for one bond. Changes of conformer and of hydrogen bonds, the moves of protons away from an intermediate's centre or within the reactants' and products' complexes, and a metal's uptake of water are all taken to be fast.", "barriers_and_rates": "The barrier is the largest rise in free energy along the path, from the separate reactants, their complex, or any intermediate that is reached before that rise's top. B3LYP-D4, with estimated thermal terms, judges which minima off the path are so reached. But where such a minimum seemed deep enough to raise the barrier, and its way in lay within about 30 kJ/mol of that top, ωB97M-V at 25 °C settles it for all methods. Every method's barrier is along the path that is lowest by ωB97M-V, which needn't be its own lowest. Rates are Eyring's, with no tunnelling or recrossing. The continuum is that of pure water at 25 °C at every temperature, which is a rough stand-in for a hot or concentrated bath, and its own entropy is counted in the energy. Bringing molecules together costs a gas's entropy here, so a barrier from the separate reactants probably grows too fast with temperature, by roughly 15 kJ/mol in 100 K, and these rates give no reliable activation energy."}, "known_errors": "These calculations missed their check against measurements, in every method. On 31 measured rates of molecules in water, ωB97M-V's barriers are 13 kJ/mol (17%) off on average, which is over a hundredfold in rate. It orders 49 of 53 clearly different pairs of molecules' rates rightly, but its differences are about as far off as the measured ones are large. Against 19 etch rates of Si, Ge and their compounds, each taken as one site's barrier, it's 27 kJ/mol (30%) off, and orders only 16 of 21 clear pairs rightly, so it doesn't predict selectivities. Its 22 activation energies are 30 kJ/mol (51%) too low on average. No molecule tested an oxidation, fluoride's attack on Si, or any bond of Si or Ge but Si–O, and nothing tested HfO₂, ZrO₂, a low-k film or any III–V compound but AlN. For Si–Si and Si–H bonds, ωB97M-V's barriers are 4 kJ/mol (5%) off on average against five etch rates of silicon, in baths with no oxidant. In our own tests, three new searches in place of the one, with an earlier and less thorough way of following them up, moved 102 barriers by 4 kJ/mol (6%) on average, 13 of them by over 10, and by at most 26. Converging and vibrating the structures again in a triple-zeta basis on every atom moved 21 smaller cases' barriers by 1.2 kJ/mol (1.4%) on average, and by at most 4. The forces leave out the grid's response. Adding it, on a finer grid, moved 34 structures' free energies by 0.3 kJ/mol on average (0.4% of a typical barrier), and by at most 3.", "separate_reactants": {"about": "The zero of every level is the cluster alone at 1 mol/L, and the etchant together with its waters at 1 mol/L, each in the continuum. That leaves out the coming together of HF and H₃O⁺ from a dilute bath, whose free energy is +21 kJ/mol by ωB97M-V at 1 mol/L, from three waters round each.", "cluster": {"centre": "Si10", "centre's_charge": 0.24, "centre's_neighbours": [{"atoms": "Si10–Si8", "group": "SiH(Si)(Si), which leaves", "length_ang": 2.347, "bond_order": 0.99, "charge": 0.03}, {"atoms": "Si10–Si4", "group": "SiH(Si)(Si)", "length_ang": 2.348, "bond_order": 0.99, "charge": 0.03, "angle_from_the_leaving_atom": 110}, {"atoms": "Si10–H25", "group": "H", "length_ang": 1.49, "bond_order": 0.96, "charge": -0.1, "angle_from_the_leaving_atom": 110}, {"atoms": "Si10–H26", "group": "H", "length_ang": 1.49, "bond_order": 0.96, "charge": -0.1, "angle_from_the_leaving_atom": 110}], "highest_filled_eV": -9.508, "lowest_empty_eV": 0.382}, "etchant_with_its_waters": {"molecules": "HF + H₃O⁺ + 3 H₂O", "highest_filled_eV": -12.274, "imaginary_modes_counted_as_real_per_cm": ["30i"]}}, "mechanism": "direct: no adduct of the new group was found to lie on the path", "lowest_path_found": [{"point": "the reactants' complex", "molecules": "Si₁₀H₁₆ + HF + H₃O⁺ + 3 H₂O", "free_energy_at_25_C_kJ_per_mol": {"ωB97M-V": 29.6, "PBE0-D3(BJ)": 25.5, "r²SCAN-D4": 30.1, "LC-ωPBE-D3(BJ)": 25.6, "ωB97M-V in C-PCM": 39.7}, "energy_without_thermal_terms_by_ωB97M-V_kJ_per_mol": -24.3, "centre": "Si10", "centre's_charge": 0.23, "centre's_neighbours": [{"atoms": "Si10–Si8", "group": "SiH(Si)(Si), which leaves", "length_ang": 2.346, "bond_order": 0.99, "charge": 0.03}, {"atoms": "Si10–Si4", "group": "SiH(Si)(Si)", "length_ang": 2.346, "bond_order": 0.99, "charge": 0.03, "angle_from_the_leaving_atom": 110}, {"atoms": "Si10–H30", "group": "H", "length_ang": 1.484, "bond_order": 0.96, "charge": -0.11, "angle_from_the_leaving_atom": 109}, {"atoms": "Si10–H31", "group": "H", "length_ang": 1.49, "bond_order": 0.96, "charge": -0.1, "angle_from_the_leaving_atom": 110}]}, {"point": "saddle 1", "what": "Between the two ends of its descents, Si10–F11 forms, Si10–Si8 breaks, H33 moves from O12 to Si8, H34 moves from O13 to O12, H37 moves from F11 to O13 and H39 moves from O14 to O15.", "unstable_mode_per_cm": "747i", "that_mode_mostly_changes": ["O12–H33", "Si8–H33"], "free_energy_at_25_C_kJ_per_mol": {"ωB97M-V": 129.0, "PBE0-D3(BJ)": 135.4, "r²SCAN-D4": 131.5, "LC-ωPBE-D3(BJ)": 144.7, "ωB97M-V in C-PCM": 150.8}, "energy_without_thermal_terms_by_ωB97M-V_kJ_per_mol": 70.1, "centre": "Si10", "centre's_charge": 0.86, "centre's_neighbours": [{"atoms": "Si10–Si8", "group": "SiH(Si)(Si), which leaves", "length_ang": 3.402, "bond_order": 0.12, "charge": -0.29}, {"atoms": "Si10–Si4", "group": "SiH(Si)(Si)", "length_ang": 2.351, "bond_order": 0.97, "charge": -0.03, "angle_from_the_leaving_atom": 86}, {"atoms": "Si10–F11", "group": "F", "length_ang": 1.677, "bond_order": 0.54, "charge": -0.59, "hydrogen_bonds_accepted": 1, "angle_from_the_leaving_atom": 170}, {"atoms": "Si10–H30", "group": "H", "length_ang": 1.477, "bond_order": 0.92, "charge": -0.14, "angle_from_the_leaving_atom": 68}, {"atoms": "Si10–H31", "group": "H", "length_ang": 1.474, "bond_order": 0.92, "charge": -0.15, "angle_from_the_leaving_atom": 80}], "other_changing_bonds": [{"atoms": "Si8–H33", "length_ang": 1.941, "bond_order": 0.4}, {"atoms": "O12–H33", "length_ang": 1.17, "bond_order": 0.47}, {"atoms": "O13–H34", "length_ang": 1.647, "bond_order": 0.13}, {"atoms": "O14–H39", "length_ang": 1.42, "bond_order": 0.25}, {"atoms": "O15–H39", "length_ang": 1.068, "bond_order": 0.58}]}, {"point": "the products' complex", "molecules": "Si₁₀H₁₇F + H₃O⁺ + 3 H₂O", "free_energy_at_25_C_kJ_per_mol": {"ωB97M-V": -34.1, "PBE0-D3(BJ)": -9.3, "r²SCAN-D4": -13.4, "LC-ωPBE-D3(BJ)": -19.3, "ωB97M-V in C-PCM": -26.7}, "energy_without_thermal_terms_by_ωB97M-V_kJ_per_mol": -86.7, "centre": "Si10", "centre's_charge": 0.9, "centre's_neighbours": [{"atoms": "Si10–Si8", "group": "SiH₂(Si)(Si), which leaves", "length_ang": 3.797, "bond_order": 0, "charge": 0.23}, {"atoms": "Si10–Si4", "group": "SiH(Si)(Si)", "length_ang": 2.353, "bond_order": 0.97, "charge": -0.02}, {"atoms": "Si10–F11", "group": "F", "length_ang": 1.657, "bond_order": 0.58, "charge": -0.58, "hydrogen_bonds_accepted": 1}, {"atoms": "Si10–H30", "group": "H", "length_ang": 1.481, "bond_order": 0.93, "charge": -0.14}, {"atoms": "Si10–H31", "group": "H", "length_ang": 1.478, "bond_order": 0.92, "charge": -0.16}]}], "barrier": {"at_25_C_kJ_per_mol": {"ωB97M-V": 129.0, "PBE0-D3(BJ)": 135.4, "r²SCAN-D4": 131.5, "LC-ωPBE-D3(BJ)": 144.7, "ωB97M-V in C-PCM": 150.8}, "range_over_the_methods_kJ_per_mol": 21.8, "that_range_as_percent_of_ωB97M-V's_barrier": 17, "by_ωB97M-V_it_runs": "from the separate reactants to saddle 1", "its_parts_by_ωB97M-V_kJ_per_mol": {"energy_in_a_vacuum": 123.5, "the_continuum": -53.4, "zero_point_energy": 3.9, "thermal_enthalpy": 1.5, "minus_T_times_entropy": 53.5}, "the_same_rise_by_the_structures'_B3LYP-D4_kJ_per_mol": 154.9, "the_same_rise_in_repeats_kJ_per_mol": {"ωB97M-V/def2-QZVPPD": 129.0, "ωB97M-V by Psi4": 128.4}}, "rates": [{"celsius": 25, "barrier_by_ωB97M-V_kJ_per_mol": 129.0, "log10_of_the_rate_per_second_with_1_mol_per_L_of_etchant_with_its_parts_together": {"ωB97M-V": -9.8, "PBE0-D3(BJ)": -10.9, "r²SCAN-D4": -10.2, "LC-ωPBE-D3(BJ)": -12.6, "ωB97M-V in C-PCM": -13.6}}, {"celsius": 80, "barrier_by_ωB97M-V_kJ_per_mol": 139.2, "log10_of_the_rate_per_second_with_1_mol_per_L_of_etchant_with_its_parts_together": {"ωB97M-V": -7.7, "PBE0-D3(BJ)": -8.7, "r²SCAN-D4": -8.1, "LC-ωPBE-D3(BJ)": -10.1, "ωB97M-V in C-PCM": -11.0}}], "another_path": {"mechanism": "associative: the centre takes a new group, and the bond breaks afterwards", "points": ["the reactants' complex", {"point": "saddle 2", "what": "Between the two ends of its descents, Si10–F11 forms, H34 moves from O13 to O12 and H37 moves from F11 to O13.", "unstable_mode_per_cm": "283i", "that_mode_mostly_changes": ["O15–H39"], "free_energy_at_25_C_kJ_per_mol": {"ωB97M-V": 119.3, "PBE0-D3(BJ)": 122.0, "r²SCAN-D4": 122.7, "LC-ωPBE-D3(BJ)": 132.8, "ωB97M-V in C-PCM": 151.6}, "energy_without_thermal_terms_by_ωB97M-V_kJ_per_mol": 58.9, "note": "By ωB97M-V, with the thermal terms, it lies under a neighbouring minimum, and so is no barrier from that side.", "centre": "Si10", "centre's_charge": 0.69, "centre's_neighbours": [{"atoms": "Si10–Si8", "group": "SiH(Si)(Si), which leaves", "length_ang": 2.834, "bond_order": 0.51, "charge": -0.29}, {"atoms": "Si10–Si4", "group": "SiH(Si)(Si)", "length_ang": 2.342, "bond_order": 0.97, "charge": -0.0, "angle_from_the_leaving_atom": 90}, {"atoms": "Si10–F11", "group": "F", "length_ang": 1.767, "bond_order": 0.39, "charge": -0.62, "hydrogen_bonds_accepted": 1, "angle_from_the_leaving_atom": 171}, {"atoms": "Si10–H30", "group": "H", "length_ang": 1.481, "bond_order": 0.91, "charge": -0.15, "angle_from_the_leaving_atom": 78}, {"atoms": "Si10–H31", "group": "H", "length_ang": 1.48, "bond_order": 0.91, "charge": -0.16, "angle_from_the_leaving_atom": 88}], "other_changing_bonds": [{"atoms": "O12–H34", "length_ang": 1.061, "bond_order": 0.58}, {"atoms": "O13–H34", "length_ang": 1.439, "bond_order": 0.24}, {"atoms": "O15–H39", "length_ang": 1.181, "bond_order": 0.44}], "other_imaginary_modes_counted_as_real_per_cm": ["7i"]}, {"point": "intermediate 1", "what": "an adduct", "molecules": "Si₁₀H₁₆F⁻ + 2 H₃O⁺ + 2 H₂O", "free_energy_at_25_C_kJ_per_mol": {"ωB97M-V": 129.6, "PBE0-D3(BJ)": 131.3, "r²SCAN-D4": 135.1, "LC-ωPBE-D3(BJ)": 141.7, "ωB97M-V in C-PCM": 164.4}, "energy_without_thermal_terms_by_ωB97M-V_kJ_per_mol": 61.8, "centre": "Si10", "centre's_charge": 0.68, "centre's_neighbours": [{"atoms": "Si10–Si8", "group": "SiH(Si)(Si), which leaves", "length_ang": 2.538, "bond_order": 0.71, "charge": -0.13}, {"atoms": "Si10–Si4", "group": "SiH(Si)(Si)", "length_ang": 2.353, "bond_order": 0.94, "charge": -0.0, "angle_from_the_leaving_atom": 95}, {"atoms": "Si10–F11", "group": "F", "length_ang": 1.761, "bond_order": 0.38, "charge": -0.69, "hydrogen_bonds_accepted": 0, "angle_from_the_leaving_atom": 172}, {"atoms": "Si10–H30", "group": "H", "length_ang": 1.509, "bond_order": 0.82, "charge": -0.22, "angle_from_the_leaving_atom": 85}, {"atoms": "Si10–H31", "group": "H", "length_ang": 1.493, "bond_order": 0.89, "charge": -0.16, "angle_from_the_leaving_atom": 86}]}, {"point": "saddle 3", "what": "Between the two ends of its descents, Si10–Si8 breaks.", "unstable_mode_per_cm": "70i", "that_mode_mostly_changes": ["Si8–Si10"], "free_energy_at_25_C_kJ_per_mol": {"ωB97M-V": 131.3, "PBE0-D3(BJ)": 136.1, "r²SCAN-D4": 141.6, "LC-ωPBE-D3(BJ)": 148.7, "ωB97M-V in C-PCM": 169.7}, "energy_without_thermal_terms_by_ωB97M-V_kJ_per_mol": 66.4, "centre": "Si10", "centre's_charge": 0.78, "centre's_neighbours": [{"atoms": "Si10–Si8", "group": "SiH(Si)(Si), which leaves", "length_ang": 2.907, "bond_order": 0.42, "charge": -0.3}, {"atoms": "Si10–Si4", "group": "SiH(Si)(Si)", "length_ang": 2.343, "bond_order": 0.96, "charge": -0.0, "angle_from_the_leaving_atom": 87}, {"atoms": "Si10–F11", "group": "F", "length_ang": 1.702, "bond_order": 0.46, "charge": -0.65, "hydrogen_bonds_accepted": 0, "angle_from_the_leaving_atom": 172}, {"atoms": "Si10–H30", "group": "H", "length_ang": 1.484, "bond_order": 0.89, "charge": -0.18, "angle_from_the_leaving_atom": 84}, {"atoms": "Si10–H31", "group": "H", "length_ang": 1.481, "bond_order": 0.9, "charge": -0.16, "angle_from_the_leaving_atom": 75}], "other_imaginary_modes_counted_as_real_per_cm": ["17i"]}, {"point": "intermediate 2", "what": "an intermediate with the bond broken and a new group on the centre", "molecules": "Si₁₀H₁₆F⁻ + 2 H₃O⁺ + 2 H₂O", "free_energy_at_25_C_kJ_per_mol": {"ωB97M-V": 130.3, "PBE0-D3(BJ)": 138.4, "r²SCAN-D4": 142.6, "LC-ωPBE-D3(BJ)": 151.9, "ωB97M-V in C-PCM": 172.0}, "energy_without_thermal_terms_by_ωB97M-V_kJ_per_mol": 58.2, "centre": "Si10", "centre's_charge": 0.84, "centre's_neighbours": [{"atoms": "Si10–Si8", "group": "SiH(Si)(Si), which leaves", "length_ang": 3.125, "bond_order": 0.26, "charge": -0.36}, {"atoms": "Si10–Si4", "group": "SiH(Si)(Si)", "length_ang": 2.347, "bond_order": 0.96, "charge": -0.01, "angle_from_the_leaving_atom": 85}, {"atoms": "Si10–F11", "group": "F", "length_ang": 1.678, "bond_order": 0.52, "charge": -0.63, "hydrogen_bonds_accepted": 0, "angle_from_the_leaving_atom": 170}, {"atoms": "Si10–H30", "group": "H", "length_ang": 1.477, "bond_order": 0.91, "charge": -0.16, "angle_from_the_leaving_atom": 82}, {"atoms": "Si10–H31", "group": "H", "length_ang": 1.479, "bond_order": 0.91, "charge": -0.16, "angle_from_the_leaving_atom": 70}]}, {"point": "saddle 4", "what": "Between the two ends of its descents, H33 moves from O12 to Si8.", "unstable_mode_per_cm": "432i", "that_mode_mostly_changes": ["Si8–H33", "O12–H33"], "free_energy_at_25_C_kJ_per_mol": {"ωB97M-V": 125.9, "PBE0-D3(BJ)": 132.2, "r²SCAN-D4": 130.3, "LC-ωPBE-D3(BJ)": 142.5, "ωB97M-V in C-PCM": 148.2}, "energy_without_thermal_terms_by_ωB97M-V_kJ_per_mol": 72.8, "note": "By ωB97M-V, with the thermal terms, it lies under a neighbouring minimum, and so is no barrier from that side.", "centre": "Si10", "centre's_charge": 0.9, "centre's_neighbours": [{"atoms": "Si10–Si8", "group": "SiH(Si)(Si), which leaves", "length_ang": 3.557, "bond_order": 0.09, "charge": -0.3}, {"atoms": "Si10–Si4", "group": "SiH(Si)(Si)", "length_ang": 2.353, "bond_order": 0.96, "charge": -0.03, "angle_from_the_leaving_atom": 84}, {"atoms": "Si10–F11", "group": "F", "length_ang": 1.655, "bond_order": 0.57, "charge": -0.61, "hydrogen_bonds_accepted": 0, "angle_from_the_leaving_atom": 167}, {"atoms": "Si10–H30", "group": "H", "length_ang": 1.478, "bond_order": 0.91, "charge": -0.16, "angle_from_the_leaving_atom": 64}, {"atoms": "Si10–H31", "group": "H", "length_ang": 1.477, "bond_order": 0.92, "charge": -0.15, "angle_from_the_leaving_atom": 81}], "other_changing_bonds": [{"atoms": "Si8–H33", "length_ang": 1.96, "bond_order": 0.38}, {"atoms": "O12–H33", "length_ang": 1.146, "bond_order": 0.5}]}, "the products' complex"], "barrier_at_25_C_kJ_per_mol": {"ωB97M-V": 131.3, "PBE0-D3(BJ)": 138.4, "r²SCAN-D4": 142.6, "LC-ωPBE-D3(BJ)": 151.9, "ωB97M-V in C-PCM": 172.0}}, "net_reaction": {"about": "That bond's reaction with the neutral reagent, between separate molecules in the continuum with no explicit water, each at 1 mol/L but for water, which is pure. Against eight measured equilibria, ωB97M-V's net reactions are 28 kJ/mol (109%) too favourable for the four in which HF replaces a borate's OH, and 6 (47%) off on average for the rest. Against the NBS tables (Wagman et al., J. Phys. Chem. Ref. Data 11, Suppl. 2, 1982), ωB97M-V in SMD hydrates a lone HF 14 kJ/mol (43%) too weakly, and a water 4 kJ/mol (16%) too strongly, which by itself makes the side with HF too high.", "smiles": "F + [SiH2]1[SiH]2[SiH2][SiH]3[SiH2][SiH]1[SiH2][SiH]([SiH2]2)[SiH2]3 >> F[SiH2][SiH]1[SiH2][SiH]2[SiH2][SiH2][SiH2][SiH]([SiH2]1)[SiH2]2", "free_energy_at_25_C_kJ_per_mol": {"ωB97M-V": -63.1, "PBE0-D3(BJ)": -41.7, "r²SCAN-D4": -58.3, "LC-ωPBE-D3(BJ)": -45.7, "CCSD(T)": -54.3, "ωB97M-V in C-PCM": -62.8}, "energy_without_thermal_terms_by_ωB97M-V_kJ_per_mol": -90.4}, "starts_in_the_search": 8403, "series": ["A bond on an edge of a ten-atom cage cut from silicon and capped with H, as on a (100) face, in which what changes is the centre's groups", "Si–Si bonds of a centre with H in cages cut from silicon, in which what changes is the site", "MH₂–M′ in a ten-atom cage, as on a (100) face, in which what changes is the elements", "SiH₂–Si on an edge of a ten-atom cage cut from silicon and capped with H, as on a (100) face with each etchant"], "structures_ang": {"the separate cluster": ["Si 2.608 -0.470 -0.555", "Si 1.339 -1.629 1.045", "Si -0.480 -2.666 -0.016", "Si -1.821 -1.046 -1.058", "Si -0.543 0.114 -2.649", "Si 1.279 1.159 -1.601", "Si 0.479 2.664 0.014", "Si -0.793 1.516 1.619", "Si 0.545 -0.113 2.651", "Si -2.605 0.468 0.556", "H 3.126 -1.426 -1.574", "H 3.776 0.179 0.103", "H 2.189 -2.660 1.708", "H -1.287 -3.418 0.986", "H 0.016 -3.638 -1.030", "H -2.979 -1.706 -1.727", "H -0.052 -0.833 -3.688", "H -1.392 1.138 -3.322", "H 2.089 1.896 -2.615", "H -0.364 3.701 -0.643", "H 1.624 3.352 0.674", "H -1.299 2.478 2.642", "H -0.253 -0.840 3.678", "H 1.694 0.539 3.339", "H -3.433 -0.253 1.562", "H -3.466 1.494 -0.097"], "the reactants' complex": ["Si 3.915 -2.116 0.104", "Si 1.686 -2.451 0.761", "Si 0.292 -2.280 -1.120", "Si 0.509 -0.150 -2.081", "Si 2.740 0.178 -2.733", "Si 4.149 0.012 -0.862", "Si 3.547 1.646 0.714", "Si 1.318 1.325 1.377", "Si 1.084 -0.809 2.327", "Si -0.083 1.478 -0.499", "F -4.015 2.747 0.965", "O -3.705 -0.559 -1.299", "O -2.981 1.244 2.474", "O -4.040 1.857 -1.428", "O -3.032 -1.156 1.255", "H 4.314 -3.163 -0.878", "H 4.813 -2.234 1.287", "H 1.540 -3.805 1.373", "H -1.124 -2.508 -0.716", "H 0.656 -3.326 -2.116", "H -0.389 -0.042 -3.269", "H 2.890 1.521 -3.359", "H 3.126 -0.844 -3.747", "H 5.566 0.219 -1.282", "H 3.704 3.003 0.120", "H 4.446 1.558 1.898", "H 0.932 2.363 2.377", "H 1.941 -0.926 3.540", "H -0.331 -1.016 2.747", "H -1.493 1.279 -0.081", "H 0.029 2.834 -1.106", "H -2.056 1.495 2.631", "H -2.993 -0.858 -1.888", "H -3.855 0.760 -1.378", "H -3.427 -0.812 -0.377", "H -2.957 0.340 2.055", "H -3.529 2.071 1.649", "H -4.013 2.232 -0.491", "H -3.311 2.272 -1.924", "H -2.183 -1.626 1.314", "H -3.680 -1.754 1.664"], "saddle 1": ["Si -2.555 -1.275 -3.252", "Si -1.923 0.886 -2.595", "Si 0.334 0.896 -1.927", "Si 1.047 -0.901 -0.588", "Si 0.175 -2.944 -1.342", "Si -2.154 -2.734 -1.457", "Si -3.020 -1.852 0.544", "Si -2.361 0.355 1.062", "Si -3.286 1.486 -0.780", "Si 0.709 -0.945 1.738", "F 2.086 -1.754 2.251", "O -0.378 2.633 1.501", "O 2.141 2.600 2.334", "O 4.570 -0.656 1.641", "O 3.919 1.571 0.745", "H -1.796 -1.730 -4.452", "H -4.000 -1.268 -3.615", "H -2.042 1.821 -3.754", "H 0.667 2.182 -1.251", "H 1.193 0.816 -3.145", "H 2.536 -0.948 -0.721", "H 0.583 -4.018 -0.392", "H 0.734 -3.284 -2.681", "H -2.765 -4.067 -1.740", "H -2.672 -2.809 1.636", "H -4.508 -1.920 0.409", "H -3.329 0.634 2.187", "H -3.202 2.968 -0.608", "H -4.706 1.187 -1.141", "H -0.373 -1.835 2.205", "H 0.773 0.306 2.515", "H 3.765 -1.159 1.880", "H -0.895 1.596 1.340", "H 0.581 2.565 1.806", "H -0.370 3.095 0.642", "H 2.391 3.516 2.547", "H 2.174 2.121 3.181", "H 5.026 -1.195 0.974", "H 4.184 0.599 1.100", "H 3.541 1.490 -0.150", "H 3.205 1.970 1.353"], "the products' complex": ["Si 1.861 -3.004 -1.797", "Si 0.986 -2.123 0.196", "Si 2.112 -0.098 0.557", "Si 1.551 1.462 -1.103", "Si 1.729 0.605 -3.292", "Si 1.180 -1.666 -3.602", "Si -1.147 -1.880 -3.806", "Si -2.008 -0.773 -1.933", "Si -1.344 -1.849 0.046", "Si -0.517 2.420 -0.518", "F -0.128 3.674 0.494", "O -0.011 -1.015 4.067", "O -0.928 1.399 4.020", "O 0.815 3.046 3.097", "O -3.091 1.387 2.618", "H 1.380 -4.396 -2.018", "H 3.346 -3.037 -1.701", "H 1.276 -3.047 1.332", "H 1.784 0.469 1.893", "H 3.578 -0.359 0.512", "H 2.501 2.611 -1.018", "H 0.901 1.440 -4.205", "H 3.155 0.788 -3.682", "H 1.854 -2.121 -4.853", "H -1.631 -1.237 -5.058", "H -1.553 -3.311 -3.815", "H -3.484 -0.585 -1.962", "H -1.976 -3.198 0.050", "H -1.846 -1.105 1.234", "H -1.276 3.047 -1.624", "H -1.388 1.556 0.305", "H -0.232 2.042 3.625", "H -0.534 -1.605 3.500", "H -1.769 1.416 3.439", "H 0.894 -1.074 3.720", "H -1.393 0.586 -1.995", "H -0.550 0.449 4.009", "H 0.541 3.379 2.222", "H 1.651 2.580 2.935", "H -3.330 2.271 2.293", "H -2.961 0.854 1.816"], "saddle 2": ["Si -2.619 -1.252 -3.315", "Si -1.859 0.836 -2.560", "Si 0.412 0.707 -1.974", "Si 0.978 -1.100 -0.583", "Si -0.001 -3.091 -1.360", "Si -2.316 -2.838 -1.612", "Si -3.198 -2.063 0.421", "Si -2.149 -0.048 1.060", "Si -3.028 1.381 -0.603", "Si 0.492 -0.856 1.695", "F 2.025 -1.517 2.272", "O -0.108 2.873 1.438", "O 2.177 2.889 2.451", "O 4.347 -0.492 1.630", "O 3.832 1.675 0.694", "H -1.889 -1.678 -4.544", "H -4.061 -1.143 -3.677", "H -2.014 1.851 -3.645", "H 0.822 1.979 -1.306", "H 1.248 0.587 -3.205", "H 2.457 -1.286 -0.729", "H 0.311 -4.191 -0.402", "H 0.619 -3.458 -2.666", "H -2.920 -4.140 -2.029", "H -2.951 -3.136 1.433", "H -4.685 -1.977 0.281", "H -2.954 0.312 2.294", "H -2.763 2.822 -0.306", "H -4.498 1.278 -0.856", "H -0.324 -1.867 2.406", "H 0.670 0.446 2.373", "H 3.494 -0.936 1.884", "H -0.434 1.938 1.419", "H 0.859 2.885 1.875", "H -0.032 3.166 0.507", "H 2.465 3.789 2.688", "H 2.175 2.383 3.284", "H 4.770 -1.064 0.967", "H 4.077 0.603 1.123", "H 3.357 1.590 -0.151", "H 3.217 2.143 1.325"], "intermediate 1": ["Si -1.661 -2.246 -3.367", "Si -0.325 -0.340 -3.069", "Si 1.781 -0.984 -2.264", "Si 1.658 -2.215 -0.264", "Si 0.193 -4.028 -0.578", "Si -1.929 -3.350 -1.312", "Si -2.787 -1.864 0.287", "Si -1.178 -0.180 0.603", "Si -1.273 1.022 -1.414", "Si 1.046 -0.901 1.590", "F 2.556 -1.224 2.436", "O 2.228 2.439 0.180", "O 0.427 4.175 0.530", "O 1.162 2.320 4.018", "O -0.760 2.974 2.561", "H -1.039 -3.165 -4.363", "H -2.991 -1.845 -3.909", "H -0.169 0.374 -4.372", "H 2.606 0.243 -2.042", "H 2.498 -1.800 -3.287", "H 3.015 -2.822 -0.081", "H 0.062 -4.789 0.699", "H 0.793 -4.961 -1.576", "H -2.804 -4.546 -1.499", "H -3.013 -2.631 1.549", "H -4.129 -1.377 -0.153", "H -1.861 0.748 1.594", "H -0.468 2.277 -1.349", "H -2.648 1.433 -1.828", "H 1.368 0.572 1.631", "H 0.250 -1.472 2.716", "H 0.883 1.890 4.844", "H 1.958 1.657 0.732", "H 2.252 2.142 -0.752", "H 1.492 3.175 0.283", "H 0.768 5.061 0.745", "H -0.142 4.283 -0.253", "H 1.708 1.661 3.556", "H -1.202 2.164 2.216", "H 0.038 2.670 3.188", "H -0.362 3.460 1.772"], "saddle 3": ["Si -1.631 -2.230 -3.353", "Si -0.321 -0.301 -3.085", "Si 1.776 -0.881 -2.199", "Si 1.722 -2.283 -0.312", "Si 0.209 -4.054 -0.634", "Si -1.905 -3.265 -1.264", "Si -2.605 -1.710 0.348", "Si -0.990 -0.005 0.545", "Si -1.357 1.092 -1.508", "Si 1.316 -1.285 1.768", "F 2.526 -2.077 2.666", "O 1.902 2.282 0.371", "O 0.337 4.244 0.443", "O 1.224 2.448 3.864", "O -0.796 3.067 2.530", "H -0.997 -3.178 -4.314", "H -2.956 -1.848 -3.922", "H -0.111 0.351 -4.412", "H 2.519 0.369 -1.858", "H 2.589 -1.582 -3.236", "H 3.076 -2.922 -0.243", "H 0.119 -4.849 0.624", "H 0.750 -4.962 -1.687", "H -2.850 -4.415 -1.395", "H -2.744 -2.459 1.635", "H -3.986 -1.256 -0.004", "H -1.759 0.890 1.521", "H -0.685 2.425 -1.576", "H -2.775 1.332 -1.920", "H 1.775 0.105 2.012", "H 0.155 -1.714 2.580", "H 1.026 2.256 4.796", "H 1.367 1.499 0.646", "H 2.237 2.100 -0.530", "H 1.272 3.124 0.344", "H 0.759 5.109 0.589", "H -0.211 4.332 -0.357", "H 1.619 1.632 3.510", "H -1.185 2.235 2.158", "H 0.043 2.788 3.112", "H -0.452 3.595 1.748"], "intermediate 2": ["Si -1.568 -2.215 -3.390", "Si -0.312 -0.257 -3.095", "Si 1.784 -0.752 -2.150", "Si 1.783 -2.281 -0.362", "Si 0.318 -4.073 -0.765", "Si -1.811 -3.256 -1.300", "Si -2.486 -1.712 0.338", "Si -0.976 0.088 0.510", "Si -1.460 1.096 -1.560", "Si 1.352 -1.534 1.820", "F 2.407 -2.496 2.702", "O 1.698 2.082 0.776", "O 0.223 4.188 0.300", "O 1.443 2.426 3.353", "O -0.865 3.210 2.450", "H -0.914 -3.149 -4.351", "H -2.899 -1.858 -3.960", "H -0.079 0.397 -4.418", "H 2.441 0.514 -1.716", "H 2.663 -1.351 -3.199", "H 3.162 -2.865 -0.316", "H 0.273 -4.939 0.449", "H 0.842 -4.908 -1.885", "H -2.771 -4.395 -1.412", "H -2.571 -2.469 1.625", "H -3.891 -1.312 0.019", "H -1.810 0.944 1.467", "H -0.899 2.477 -1.678", "H -2.891 1.213 -1.982", "H 1.806 -0.187 2.218", "H 0.059 -1.924 2.422", "H 1.987 3.067 3.842", "H 1.060 1.312 0.639", "H 1.212 2.915 0.457", "H 1.765 2.189 1.784", "H -0.306 4.161 -0.517", "H 0.623 5.074 0.341", "H 1.475 1.596 3.862", "H -1.310 2.383 2.135", "H -0.017 2.911 2.930", "H -0.542 3.691 1.612"], "saddle 4": ["Si -1.701 -2.065 -2.799", "Si -0.167 -0.300 -2.625", "Si 1.937 -1.098 -1.932", "Si 1.969 -2.783 -0.288", "Si 0.232 -4.336 -0.568", "Si -1.790 -3.166 -0.729", "Si -2.033 -1.634 1.039", "Si -0.495 0.152 1.046", "Si -0.997 1.181 -1.007", "Si 1.957 -2.240 2.002", "F 2.841 -3.463 2.680", "O 2.328 1.354 1.237", "O 1.459 3.807 0.814", "O -2.645 4.561 0.507", "O -0.840 3.692 2.028", "H -1.314 -3.030 -3.867", "H -3.036 -1.509 -3.163", "H 0.026 0.340 -3.961", "H 2.787 0.041 -1.479", "H 2.627 -1.701 -3.110", "H 3.272 -3.497 -0.459", "H 0.232 -5.270 0.593", "H 0.454 -5.144 -1.801", "H -2.926 -4.136 -0.719", "H -1.975 -2.414 2.311", "H -3.433 -1.117 0.946", "H -1.220 1.038 2.053", "H -0.269 2.477 -1.152", "H -2.430 1.477 -1.317", "H 0.642 -2.345 2.667", "H 2.674 -1.013 2.406", "H -2.287 5.170 -0.161", "H 1.376 0.718 1.188", "H 2.905 1.065 0.504", "H 2.059 2.309 1.047", "H 2.050 4.520 1.113", "H 1.317 3.962 -0.137", "H -3.061 3.845 -0.001", "H 0.062 3.778 1.563", "H -1.586 4.048 1.377", "H -1.000 2.727 2.153"]}, "run_times": ["search by a learned potential (OrbMol-v2) plus a model of solvation (41 atoms): 1,111 s on 32 vCPUs (AMD EPYC).", "convergence of saddles, with the descents to their ends, by B3LYP-D4 in C-PCM water, in PySCF, 6 runs (41 atoms): 2,728 to 8,002 s each on 32 vCPUs (AMD EPYC).", "relaxation of the lowest candidates by B3LYP-D4 in C-PCM water, in PySCF, 6 runs (41 atoms): 515 to 13,785 s each on 32 vCPUs (AMD EPYC, Intel Xeon).", "vibrations by B3LYP-D4 in C-PCM water, in PySCF, 20 runs (26 to 41 atoms): 543 to 2,740 s each on 32 vCPUs (AMD EPYC, Intel Xeon).", "def2-TZVPD single points in PySCF, in four functionals in SMD water, and in ωB97M-V also in C-PCM and a vacuum, 11 runs (41 atoms): 922 to 1,514 s each on 16 vCPUs (AMD EPYC, Intel Xeon).", "search by a learned potential (OrbMol-v2) plus a model of solvation, 3 runs (15 to 28 atoms): 37 to 600 s each on 16 vCPUs (AMD EPYC).", "relaxation of the lowest candidates by B3LYP-D4 in C-PCM water, in PySCF, 2 runs (26 to 28 atoms): 52 to 978 s each on 16 vCPUs (AMD EPYC).", "relaxation of the lowest candidates by B3LYP-D4 in C-PCM water, in PySCF, 2 runs (2 to 15 atoms): 12 to 165 s each on 4 vCPUs (AMD EPYC, Intel Xeon).", "vibrations by B3LYP-D4 in C-PCM water, in PySCF, 2 runs (2 to 15 atoms): 7 to 311 s each on 4 vCPUs (AMD EPYC).", "search by a learned potential (OrbMol-v2) plus a model of solvation (2 atoms): 11 s on 4 vCPUs (AMD EPYC).", "ωB97M-V/def2-QZVPPD single point in SMD water, in PySCF, 8 runs (41 atoms): 495 to 733 s each on 60 vCPUs (AMD EPYC, Intel Xeon).", "def2-TZVPD single points in PySCF, in four functionals in SMD water, and in ωB97M-V also in C-PCM and a vacuum, 3 runs (2 to 26 atoms): 11 to 874 s each on 4 vCPUs (AMD EPYC).", "ωB97M-V/def2-QZVPPD single point in SMD water, in PySCF (26 atoms): 403 s on 16 vCPUs (AMD EPYC).", "ωB97M-V/def2-QZVPPD single point in SMD water, in PySCF (15 atoms): 108 s on 4 vCPUs (AMD EPYC).", "def2-TZVPD single points in PySCF, in four functionals in SMD water, and in ωB97M-V also in C-PCM and a vacuum (28 atoms): 674 s on 8 vCPUs (Intel Xeon)."]}